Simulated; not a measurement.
{"formula": "Ca2Pd2Al", "space_group": "Immm", "property": "electric field gradients and quadrupole couplings", "method": {"name": "r²SCAN", "program": "our DFT code", "known_error": "In our tests on 74 crystals, 83 quadrupole couplings of various elements lay typically 10% from the measured ones, and within 25% four times in five, though small ones can be far off."}, "notes": ["The gradients are for atoms at rest. Vzz is the tensor's principal value of largest size. A coupling is the size of eQVzz/h, for the isotope's tabulated quadrupole moment Q (Stone, IAEA, INDC(NDS)-0833, 2021).", "The gradient at Pd is what is left of large parts that cancel. In our repeats of gradients over 0.3 × 10²¹ V/m² that passed our other checks, our DFT code's and VASP's sizes differed by over a quarter at 3 of 36 sites of Pd and 12 of 55 of Pt."], "caution": "Some of these results are doubtful; see the notes after them.", "structure": {"cell": {"a": 4.142, "b": 5.758, "c": 9.119}, "sites": [["Ca", "4i", 0, 0, 0.3042], ["Pd", "4g", 0, 0.2488, 0], ["Al", "2b", 0, 0.5, 0.5]], "relaxed_in": "r²SCAN", "starting_structure": "a calculated one from the Alexandria database"}, "values": {"sites": {"Ca": {"Vzz_1e21_V_per_m2": -2.4, "asymmetry": 0.46, "isotope": "43Ca", "quadrupole_coupling_size_MHz": 2.37, "highest_NQR_line_MHz": 0.496}, "Pd": {"Vzz_1e21_V_per_m2": -10.9, "asymmetry": 0.46, "isotope": "105Pd", "quadrupole_coupling_size_MHz": 173, "highest_NQR_line_MHz": 50.1}, "Al": {"Vzz_1e21_V_per_m2": 2.85, "asymmetry": 0.49, "Vzz_axis": "along c", "isotope": "27Al", "quadrupole_coupling_size_MHz": 10.1, "highest_NQR_line_MHz": 2.91}}}, "ground_state": {"method": "r²SCAN", "program": "our DFT code", "energy_above_hull_meV_per_atom": 12, "magnetic_order": "none"}, "notes_on_the_results": {"notes": ["By Löwdin's projections, Al's p orbital along the axis of Vzz holds 0.83 electrons, and the two across it 0.81 each on average. These counts move charge from anions to cations, so they compare only between sites with like neighbours, and to about 0.03 electron. In our tests an imbalance of under 0.2 electron followed the gradient poorly.", "At Ca and Pd, a coarser mesh of k-points may change the gradient by up to a quarter, or by 0.04 × 10²¹ V/m² where it is small.", "The remaining notes are on the crystal's structure and ground state.", "The crystal lies 12 meV per atom above another structure of this formula, one from the Materials Project in space group C2/c."]}, "run_times": {"this_property": ["Our DFT code, r²SCAN single point with electric field gradients (5 atoms, 3,645 k-points): 12 s on 16 vCPUs (AMD EPYC).", "Our DFT code, r²SCAN single point with electric field gradients (5 atoms, 1,944 k-points): 20 s on 4 vCPUs (AMD EPYC).", "Our DFT code, r²SCAN single point (5 atoms, 864 k-points): 16 s on 4 vCPUs (AMD EPYC).", "Together these used 5.6 vCPU-minutes."]}}